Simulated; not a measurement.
{"formula": "BaRhTaO6", "space_group": "P312", "property": "relaxed structure and formation energy", "method": {"name": "r²SCAN", "program": "dft", "known_error": "On oxides and halides in our tests, it missed measured formation enthalpies by 0.07 eV per atom and volumes by 1% on average. Its competing phases and elements may have used any of our builds. Put on one zero, their energies agreed within 0.13 meV per atom in nine of ten, but about one magnetic run in fifty ended in another state."}, "notes": ["A learned potential took the relaxation's first steps, and DFT finished it. No distortion of lower symmetry was looked for, except any that an order of spins or orbitals brings, so the crystal may be unstable against one.", "The values with spin–orbit coupling rest on a further run, with no atom moved and the spins started along c. All the others leave it out.", "The hull is built from a list of measured and predicted phases of these elements, in the same method. Most of those were relaxed by a learned potential and then loosely by DFT, which in a few left the potential's cell as it was.", "In our tests the cohesive energies of 22 transition metals missed by 0.4 eV per atom on average, and a compound carries its elements' errors in proportion.", "The formation energy is relative to bcc Ba, fcc Rh, bcc Ta and O₂ molecules.", "Our list of phases has no other structure of this formula, so none was compared.", "Its gap is called direct or indirect in the zone of the magnetic cell, which is twice as large as the crystal's primitive cell and folds its bands.", "The magnetic orders were compared without spin–orbit coupling, which is strong on Rh, and can change which is lowest.", "r²SCAN can choose the wrong magnetic order, or give one to a crystal that really has none."], "caution": "Some of these results are doubtful; see the notes after them.", "structure": {"cell": {"a": 5.274, "c": 5.751}, "sites": [["Ba", "1a", 0, 0, 0], ["Rh", "1d", "1/3", "2/3", 0.5], ["Ta", "1f", "2/3", "1/3", 0.5], ["O", "6l", 0.004, 0.3867, 0.3089]], "relaxed_in": "r²SCAN", "before_relaxation": {"source": "a calculated one from the Alexandria database", "space_group": "P312", "cell": {"a": 5.345, "c": 5.811}, "sites": [["Ba", "1a", 0, 0, 0], ["Rh", "1d", "1/3", "2/3", 0.5], ["Ta", "1f", "2/3", "1/3", 0.5], ["O", "6l", 0.0017, 0.3848, 0.3089]]}}, "values": {"formation_energy_eV_per_atom": -2.222, "energy_above_hull_meV_per_atom": 119, "cohesive_energy_eV_per_atom": 5.83, "band_gap_eV": 0.22, "gap_is_direct": true, "least_direct_gap_eV": 0.22, "density_g_per_cm3": 6.2, "volume_Å3_per_atom": 15.4, "magnetic_order": "antiferromagnetic", "kind_of_order_is_decided_in_this_method": true, "net_moment_μB_per_formula_unit": 0.0, "formation_energy_with_spin_orbit_eV_per_atom": -2.222, "band_gap_with_spin_orbit_eV": 0.21, "dimensions_of_bonding": 3, "is_polar": false, "nearest_neighbours_Å": {"Rh–O": 1.96, "Ta–O": 1.99, "Ba–O": 2.7}, "neighbours": {"Ba": "6 O at 2.70 Å [BaO₆ octahedron, angles 81 to 99°]", "Rh": "6 O at 1.96 Å [RhO₆ octahedron, angles 80 to 99°]", "Ta": "6 O at 1.99 Å [TaO₆ octahedron, angles 78 to 99°]", "O": "1 Rh at 1.96 Å, 1 Ta at 1.99 Å (Rh–O–Ta 101°) and 1 Ba at 2.70 Å"}, "shortest_distances_of_other_pairs_Å": {"Rh–Ta": 3.05}, "lowest_mixture_of_other_formulas": [{"formula": "Ba5Ta4O15", "space_group": "P-3m1", "share_of_atoms": 0.444, "formation_energy_eV_per_atom": -3.315, "structure_is_from": "the Materials Project"}, {"formula": "RhO2", "space_group": "P4_2/mnm", "share_of_atoms": 0.333, "formation_energy_eV_per_atom": -0.956, "structure_is_from": "the Materials Project"}, {"formula": "BaTa2O6", "space_group": "Pbam", "share_of_atoms": 0.167, "formation_energy_eV_per_atom": -3.283, "structure_is_by_analogy": true}, {"formula": "O2", "space_group": "C2/m", "share_of_atoms": 0.056, "formation_energy_eV_per_atom": -0.028, "structure_is_from": "the Materials Project"}], "energy_above_that_mixture_meV_per_atom": 119}, "notes_on_the_results": {"notes": ["Through its 6 O, Ba shares corners with 6 Rh and 6 Ta. Through its 6 O, Rh shares edges with 3 Ta, and corners with 6 Ba. Through its 6 O, Ta shares edges with 3 Rh, and corners with 6 Ba.", "The starting structure's symmetry leaves electrons in a partly filled degenerate level, so strains that split it were tried too, and led to this state.", "A distortion to a lower symmetry strains the crystal by up to 1.2% and shifts atoms by up to 0.02 Å, which is averaged out in the structure that is given. Before that averaging, Rh has 6 O (2 at 1.93, 2 at 1.96 and 2 at 1.99 Å).", "Spin–orbit coupling changes the gap by at most a third, and on average narrows the direct gaps by under a third of the least one, so the bands are taken not to be inverted by it.", "Without a U, the gap in r²SCAN of a compound with moments on an open d shell can be several times too narrow."]}, "run_times": {"relaxation_and_ground_state": ["The learned potential PET-MAD, first guess at the structure, which DFT may not use (9 atoms): 14 s on 4 vCPUs (AMD EPYC).", "r²SCAN single point, 17 runs: from 9 s (9 atoms, 150 k-points, light settings) to 22 s (9 atoms, 160 k-points, spin-polarised, light settings) on 4 vCPUs (AMD EPYC), summing to 4.7 min.", "r²SCAN single point, 14 runs (spin-polarised): from 10 s (18 atoms, 72 k-points, light settings) to 46 s (36 atoms, 48 k-points, light settings) on 16 vCPUs, summing to 4.5 min.", "r²SCAN relaxation, 4 runs (spin-polarised): from 17 s (9 atoms, 7×7×7 k-mesh, 6 steps) to 45 s (18 atoms, 72 k-points, 12 steps) on 16 vCPUs (AMD EPYC), summing to 2.0 min.", "r²SCAN single point with band energies, 4 runs (18 atoms, spin-polarised): from 14 s (48 k-points, bands at 14 k-points) to 54 s (147 k-points, bands at 133 k-points) on 16 vCPUs (AMD EPYC), summing to 1.9 min.", "r²SCAN+SOC single point with band energies, 2 runs (18 atoms, 48 k-points): 27 s (bands at 14 k-points) and 36 s (with a search for the band edges over many further k-points) on 16 vCPUs (AMD EPYC).", "Together these used 2.9 vCPU-hours."]}}